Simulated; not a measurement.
{"formula": "Zr2TiNi3PdAs4", "space_group": "Pm", "property": "Bader charges", "method": {"name": "r²SCAN, with Bader's analysis of the density", "program": "our DFT code", "known_error": "In our tests on over 100 crystals, our DFT code's and VASP's mean charges of an element differed by 0.01 e in the median, and by about 0.3 e at most, in perchlorates, where our DFT code's match a calculation with all the electrons."}, "notes": ["Sites are numbered by element in the order of the structure's list, and are given only where an element's atoms differ by 0.05 e or more.", "A Bader charge is not an oxidation state: in a salt it's usually smaller, and in an alloy it also counts how the atoms share the space.", "Our own script averages the atoms' charges, and gives any maximum of the density on a bond between two like atoms of a non-metal or metalloid to those atoms.", "Electrons between the atoms, as in an electride, count as an atom's unless the density has a maximum there."], "structure": {"cell": {"a": 6.372, "b": 3.81, "c": 7.254, "beta": 90.94}, "sites": [["Zr", "1a", 0, 0, 0], ["Zr", "1b", 0.0672, 0.5, 0.617], ["Ti", "1a", 0.5073, 0, 0.1342], ["Ni", "1a", 0.3877, 0, 0.7493], ["Ni", "1a", 0.9125, 0, 0.3647], ["Ni", "1b", 0.1648, 0.5, 0.252], ["Pd", "1b", 0.6792, 0.5, 0.8697], ["As", "1a", 0.3019, 0, 0.4257], ["As", "1a", 0.7627, 0, 0.6621], ["As", "1b", 0.296, 0.5, 0.9427], ["As", "1b", 0.7757, 0.5, 0.2176]], "relaxed_in": "r²SCAN", "starting_structure": "a calculated one from the Open Quantum Materials Database"}, "values": {"mean_charges_e": {"Zr": 1.63, "Ti": 1.43, "Ni": -0.18, "Pd": -0.6, "As": -0.89}, "charges_of_unlike_sites_e": {"Ni1": -0.11, "Ni2": -0.21, "Ni3": -0.23, "As1": -0.78, "As2": -0.75, "As3": -1.17, "As4": -0.85}, "mean_basin_volumes_Å3": {"Zr": 13.5, "Ti": 10.6, "Ni": 12.9, "Pd": 17.8, "As": 20.5}}, "ground_state": {"method": "r²SCAN", "program": "our DFT code", "energy_above_hull_meV_per_atom": 36, "magnetic_order": "none"}, "run_times": {"this_property": ["Our DFT code, r²SCAN single point with Bader charges (11 atoms, 504 k-points): 29 s on 16 vCPUs (AMD EPYC)."]}}